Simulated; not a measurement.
{"formula": "LaCoC2", "space_group": "Amm2", "property": "orbital make-up of the electronic states", "method": {"name": "r²SCAN, with Löwdin's projections of the states", "program": "our DFT code", "known_error": "In our tests on 61 crystals, our DFT code and VASP agreed within 0.05 eV on a centre and 1 point on a share nine times in ten, but another choice of orbitals often changes a share by 10 to 60% of itself, and typically moves a centre by 0.1 eV, or by 0.3 for an early metal's d and 0.7 for a metal's p."}, "notes": ["Our DFT code projects the states on free atoms' orbitals, made orthogonal by Löwdin's method, and our own script averages over energy, so counts and shares are approximate.", "A shell's centre is the mean energy of the middle 80% of its filled states, over all its element's atoms, and its marks are the means around their 10% and 90% points. Its count includes its share of the bonds, so a formally empty shell has one too.", "Energies are from the Fermi level, and states are counted down to −12 eV, or −17 for La 5d and C 2p. A shell may have gaps between its marks, so its centre is a mean and needn't be a level. Weight in a distant band can pull a mark far out, and the centre too.", "Densities of states are of both spins, and are converged to about 5%, except beside narrow peaks and in dips. Those at the Fermi level are averaged over about 0.1 eV, so beside a steep edge they take in its tail.", "The rest of the states lies in shells that aren't named, such as most elements' outer s, or in no orbital, as between the atoms. Most metals' empty p shells aren't projected on, so their neighbours' counts and shares take in part of that weight.", "The d shell of La is wide enough to take in part of the neighbours' states, so its weight in the filled states and at the Fermi level can be too high.", "The f shell of La is empty in the free atom, so its count is mixed in from other states, and its weight in the filled states and at the Fermi level depends much on the projection.", "The remaining notes are on the crystal's structure and ground state.", "r²SCAN puts the magnetic metals Cr, Fe and Co too low in energy beside many of their compounds, so one that has been made can seem unstable, most of all where that element is among its competing phases."], "structure": {"cell": {"a": 3.937, "b": 4.528, "c": 6.108}, "sites": [["La", "2a", 0, 0, 0], ["Co", "2b", 0.5, 0, 0.3872], ["C", "4e", 0.5, 0.1513, 0.6919]], "relaxed_in": "r²SCAN", "starting_structure": "a calculated one from the Alexandria database"}, "values": {"filled_shells": {"La 5d": {"electrons_per_atom": 1.9, "centre_eV": -3.5, "lower_mark_eV": -9.5, "upper_mark_eV": -0.8}, "La 4f": {"electrons_per_atom": 0.2, "centre_eV": -2.13, "lower_mark_eV": -6.0, "upper_mark_eV": -0.4}, "Co 3d": {"electrons_per_atom": 7.8, "centre_eV": -1.65, "lower_mark_eV": -4.2, "upper_mark_eV": -0.6}, "C 2p": {"electrons_per_atom": 3.2, "centre_eV": -4.8, "lower_mark_eV": -10.0, "upper_mark_eV": -1.5}}, "states_at_the_fermi_level_per_eV_per_atom": 0.3, "mean_states_per_eV_per_atom_in_ranges_from_the_fermi_level": {"−1.5 to 0 eV": 0.81, "−0.3 to 0 eV": 0.38, "0 to 0.3 eV": 0.29, "0 to 1.5 eV": 0.36}, "shares_at_the_fermi_level_percent": {"Co 3d": 51, "La 5d": 21, "C 2p": 18, "La 4f": 4, "the rest": 6}, "states_at_the_fermi_level_per_eV_per_atom_of_its_element": {"La 5d": 0.25, "La 4f": 0.048, "Co 3d": 0.61, "C 2p": 0.11}}, "ground_state": {"method": "r²SCAN", "program": "our DFT code", "energy_above_hull_meV_per_atom": 21, "magnetic_order": "none"}, "notes_on_the_results": {"notes": ["Within 1.5 eV of the Fermi level the density of states, per eV and atom and averaged over about 0.1 eV, is highest (1.70) at −1.05 eV. It stays above half of that from −2.03 to −0.93 eV, which reaches beyond those 1.5 eV. Within 1.5 eV of the Fermi level it is lowest (0.25) at +1.30 eV.", "The remaining notes are on the crystal's structure and ground state.", "The crystal lies 21 meV per atom above another structure of this formula, one from the Materials Project in space group Cc."]}, "run_times": {"this_property": ["Our DFT code, r²SCAN single point with density of states (4 atoms, 900 k-points, 5,508-point k-mesh for the density of states): 88 s on 4 vCPUs (Intel Xeon)."]}}